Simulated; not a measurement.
{"material": "amorphous SiO₂/largely crystalline HfO₂ with an oxide layer of 75% Ta and 25% B", "family": "dipole layers between amorphous silica and largely crystalline hafnia", "design": {"dopant": "Ta", "codopant": "B", "share": 25}, "added_cations_1e14_per_cm2": {"B": 1.81, "Ta": 5.44}, "method": "Learned potentials made this structure. NEP89 quenched the two films, and PET-MAD relaxed them, and then, with every mass set to 25 u, melted the middle of the stack at 5000 K, held it at 3200 K for 4.5 ps, cooled it to 1400 K in 9 ps and then to 100 K, and relaxed it. r²SCAN at 500 eV (PAW, Γ point, dipole correction) then relaxed it for up to 12 steps, towards 0.12 eV/Å. Atoms tagged 0 stayed where the potentials put them, and those tagged 2 moved as one body. The undoped stacks' and crystalline oxides' values were calculated beforehand in the DFT code, with the same PAW files. A threshold shift is the vacuum step of a blank, which is the same stack with a layer of HfO₂, less this stack's.", "check_against_measurements": "This method missed its check: for six elements, differences between mean shifts were 0.32 V off, where 0.25 was allowed and predicting no change gives 0.44. That supports a large change's direction, and not its size. The other quantities are unchecked.", "limits": "There is no silicon channel, gate metal or fixed charge, and the layer was put at the interface by hand. The potentials have no explicit long-range electrostatics. PET-MAD's energies favour large dipoles more than r²SCAN's do, so it probably exaggerates differences between layers. The slab's free faces can set its gap. The melt's height is fixed by an assumed volume for each oxide, which the added thickness mostly repeats.", "note": "This is one small glass. Its step scatters from glass to glass by 0.6 to 1.2 V, depending on the layer, so only the mean of many is a prediction. A state's shares are as the DFT code divides it among the atoms, and another division would give other shares.", "zero_of_the_shifts": "The blank only adds HfO₂ to HfO₂, which should shift nothing, yet its vacuum step lies 0.26 ± 0.05 V from that of the stack with no layer, for an unknown cause. So the zero of these shifts is unsure by about that much, and those from the blank were mostly more negative than the measured ones. This layer's mean shift is negative from the blank and positive from the stack with no layer, so the calculation doesn't show which way it moves a threshold.", "threshold_shift_of_all_cells_V": {"mean": -0.189, "standard_error": 0.071, "cells": 127, "mean_from_the_stack_with_no_layer": 0.075}, "r2SCAN": {"vacuum_step_hafnia_less_silica_eV": -2.055, "slab_gap_eV": 3.465, "highest_filled_state_shares": {"O": 0.94, "Si": 0.01, "Hf": 0.0, "B": 0.02, "Ta": 0.03}, "lowest_empty_state_shares": {"O": 0.33, "Si": 0.0, "Hf": 0.14, "B": 0.0, "Ta": 0.52}, "threshold_shift_V": 0.411, "largest_force_left_eV_per_angstrom": 0.117, "dopants": {"B": {"effective_coordination_number": 2.99, "oxygen_bond_angstrom": 1.377, "share_of_its_oxygens_on_Si": 0.0, "share_of_its_oxygens_on_Hf": 0.33}, "Ta": {"effective_coordination_number": 4.89, "oxygen_bond_angstrom": 1.926, "share_of_its_oxygens_on_Si": 0.29, "share_of_its_oxygens_on_Hf": 0.46}}, "Si_O_Si_bridges": 43, "oxygens_on_one_Si": 10, "O_O_bonds": 0}, "structure_from_the_learned_potentials": {"cell_angstrom": [10.5, 10.5, 29.0], "elements": "O Si Si O O Si Si O O Si O O Si O O O O O Si O O O O O O O O O Si O O Si O O O Si Si O O O Si O O O Si O O Si O O Si Si Si O Si O O O O Si O O Si Si Si O Si Si O O O O O O Hf O Hf Hf O O O O Hf Hf O Hf O O O O O O Hf Hf O O Hf Hf O O Hf O O Hf Hf O O O O Hf Hf O O Hf O O Hf O O O O O Hf O O Hf O Hf O Hf O O O O Hf O O O Hf O O O O Hf B O Ta O Ta Ta Ta O O O O O O O O O O O O B O O O O Ta Ta", "tags": "01110100000101101000111101010101000000001111011110100011100101011101100111221122212122111222121122112212222111121121112212121211122222121122112111111111111111111111111111", "positions_angstrom": [[0.079, 10.281, 7.486], [8.371, 2.638, 11.418], [9.014, 6.553, 11.88], [0.888, 3.747, 9.654], [1.404, 2.57, 7.282], [6.899, 3.484, 8.904], [5.028, 10.358, 6.851], [2.867, 2.865, 5.172], [10.083, 4.404, 7.506], [9.795, 4.608, 5.895], [2.537, 8.238, 8.255], [9.456, 5.351, 10.843], [1.362, 2.436, 5.661], [6.189, 5.359, 14.951], [4.185, 9.946, 10.824], [9.0, 10.304, 5.327], [5.385, 0.504, 12.881], [5.268, 10.115, 8.43], [1.043, 3.939, 8.082], [8.203, 4.44, 5.543], [8.633, 9.124, 8.896], [8.362, 7.79, 11.101], [9.927, 3.008, 11.678], [0.702, 9.148, 9.893], [4.459, 1.349, 6.547], [1.827, 0.817, 11.03], [0.972, 0.906, 5.271], [10.431, 7.104, 12.464], [0.024, 10.211, 5.849], [1.325, 4.961, 11.937], [4.045, 9.175, 6.318], [0.185, 4.268, 11.006], [6.815, 3.069, 7.326], [0.403, 8.743, 5.328], [2.076, 5.134, 7.688], [9.358, 0.05, 8.539], [3.682, 5.298, 7.909], [0.218, 3.483, 5.134], [10.279, 6.094, 5.445], [7.656, 1.917, 5.208], [5.458, 4.965, 10.041], [2.578, 9.89, 13.246], [6.894, 10.115, 10.572], [2.119, 5.348, 18.152], [0.621, 7.326, 6.068], [4.047, 5.473, 9.462], [1.389, 3.428, 16.313], [5.449, 9.598, 9.929], [6.099, 8.07, 9.707], [2.228, 7.192, 5.857], [9.408, 0.536, 13.242], [4.264, 2.882, 6.018], [7.805, 0.562, 6.072], [8.265, 0.832, 7.618], [0.493, 10.486, 10.772], [5.526, 3.32, 9.798], [6.832, 5.142, 9.108], [6.435, 10.212, 6.068], [4.238, 3.925, 7.276], [2.754, 8.4, 13.825], [4.31, 6.599, 7.156], [1.354, 6.789, 10.161], [3.308, 7.849, 6.866], [1.336, 6.595, 11.801], [1.133, 7.884, 8.967], [9.904, 0.807, 9.851], [7.058, 3.302, 5.756], [7.594, 8.699, 10.06], [5.582, 5.643, 11.509], [5.545, 3.432, 5.139], [0.199, 7.421, 7.652], [8.04, 2.746, 9.824], [9.695, 8.613, 18.167], [1.742, 1.43, 17.667], [4.2, 3.66, 22.34], [0.318, 3.663, 23.815], [5.681, 1.906, 19.629], [0.36, 8.82, 19.789], [5.616, 5.415, 21.857], [3.086, 5.41, 22.052], [2.76, 0.159, 23.863], [5.912, 10.331, 15.625], [6.864, 1.909, 23.441], [8.403, 7.022, 17.822], [8.338, 5.41, 22.052], [6.865, 8.909, 23.441], [9.756, 3.628, 20.165], [9.758, 1.965, 18.127], [4.067, 6.821, 16.544], [8.009, 7.159, 23.864], [5.569, 3.663, 23.812], [5.613, 1.913, 21.855], [0.559, 5.377, 19.701], [1.615, 8.908, 23.442], [4.66, 3.706, 20.269], [7.082, 5.163, 17.799], [1.615, 5.409, 23.443], [4.202, 7.16, 22.342], [7.113, 3.466, 19.809], [4.194, 4.015, 16.655], [1.615, 1.909, 23.44], [0.319, 0.163, 23.814], [1.679, 7.143, 19.886], [9.452, 3.66, 22.34], [9.451, 7.162, 22.341], [0.318, 7.165, 23.817], [0.364, 1.914, 21.857], [10.184, 1.535, 14.223], [9.74, 0.087, 20.265], [0.063, 1.902, 16.167], [3.214, 7.067, 18.57], [3.087, 8.909, 22.052], [6.702, 7.433, 16.642], [5.192, 8.536, 16.101], [8.01, 0.159, 23.863], [9.722, 7.067, 20.243], [8.541, 3.583, 18.358], [7.012, 7.342, 19.412], [2.76, 7.157, 23.865], [3.086, 1.912, 22.051], [4.272, 8.291, 14.378], [8.337, 8.911, 22.052], [5.863, 8.977, 19.788], [2.761, 3.659, 23.866], [4.74, 3.88, 13.4], [9.45, 0.161, 22.339], [4.085, 1.922, 18.296], [6.051, 5.207, 19.876], [4.505, 9.049, 18.025], [4.2, 0.161, 22.34], [5.568, 0.164, 23.813], [0.366, 5.415, 21.858], [8.337, 1.911, 22.051], [5.568, 7.163, 23.816], [0.432, 1.701, 19.734], [0.365, 8.913, 21.856], [3.312, 1.929, 13.763], [1.704, 3.371, 19.455], [6.865, 5.409, 23.442], [5.615, 8.913, 21.858], [6.748, 0.198, 19.429], [4.366, 7.442, 20.219], [8.011, 3.659, 23.865], [3.102, 0.119, 18.53], [3.919, 2.876, 12.986], [6.926, 2.329, 14.964], [0.391, 8.598, 16.428], [4.721, 5.65, 18.553], [3.418, 0.704, 12.122], [2.624, 3.398, 17.7], [6.34, 4.896, 13.066], [6.949, 2.47, 17.413], [9.543, 7.364, 16.088], [3.832, 2.539, 11.644], [1.671, 8.213, 15.057], [1.701, 0.024, 19.887], [7.305, 3.55, 12.246], [9.623, 5.37, 18.214], [8.218, 1.296, 12.347], [10.478, 10.341, 16.162], [7.932, 6.042, 12.959], [8.301, 10.139, 14.081], [2.515, 7.298, 12.64], [7.517, 2.605, 16.188], [1.85, 8.75, 17.86], [8.811, 3.13, 16.184], [4.349, 0.152, 20.187], [10.294, 10.178, 12.209], [5.413, 5.437, 16.658], [6.658, 0.641, 14.148]]}, "structure_after_r2SCAN": {"cell_angstrom": [10.5, 10.5, 29.0], "elements": "O Si Si O O Si Si O O Si O O Si O O O O O Si O O O O O O O O O Si O O Si O O O Si Si O O O Si O O O Si O O Si O O Si Si Si O Si O O O O Si O O Si Si Si O Si Si O O O O O O Hf O Hf Hf O O O O Hf Hf O Hf O O O O O O Hf Hf O O Hf Hf O O Hf O O Hf Hf O O O O Hf Hf O O Hf O O Hf O O O O O Hf O O Hf O Hf O Hf O O O O Hf O O O Hf O O O O Hf B O Ta O Ta Ta Ta O O O O O O O O O O O O B O O O O Ta Ta", "tags": "01110100000101101000111101010101000000001111011110100011100101011101100111221122212122111222121122112212222111121121112212121211122222121122112111111111111111111111111111", "positions_angstrom": [[0.079, 10.281, 7.486], [8.393, 2.415, 11.409], [9.017, 6.409, 11.817], [0.882, 3.628, 9.634], [1.404, 2.57, 7.282], [6.904, 3.406, 8.918], [5.028, 10.358, 6.851], [2.867, 2.865, 5.172], [10.083, 4.404, 7.506], [9.795, 4.608, 5.895], [2.537, 8.238, 8.255], [9.45, 5.185, 10.81], [1.362, 2.436, 5.661], [6.396, 4.938, 14.943], [4.176, 9.663, 10.805], [9.0, 10.304, 5.327], [5.373, 0.014, 13.001], [5.268, 10.115, 8.43], [1.043, 3.939, 8.082], [8.203, 4.44, 5.543], [8.648, 9.115, 8.882], [8.361, 7.614, 10.993], [9.937, 2.836, 11.676], [0.71, 9.042, 9.873], [4.459, 1.349, 6.547], [1.82, 0.594, 11.199], [0.972, 0.906, 5.271], [10.445, 6.951, 12.396], [0.024, 10.211, 5.849], [1.315, 4.795, 11.902], [4.045, 9.175, 6.318], [0.168, 4.102, 10.991], [6.815, 3.069, 7.326], [0.403, 8.743, 5.328], [2.076, 5.134, 7.688], [9.358, 0.05, 8.539], [3.682, 5.298, 7.909], [0.218, 3.483, 5.134], [10.279, 6.094, 5.445], [7.656, 1.917, 5.208], [5.469, 4.902, 10.028], [2.77, 9.523, 13.412], [6.869, 9.946, 10.584], [2.397, 4.583, 18.127], [0.621, 7.326, 6.068], [4.076, 5.46, 9.456], [1.588, 2.667, 16.334], [5.453, 9.452, 9.871], [6.135, 7.961, 9.545], [2.228, 7.192, 5.857], [9.349, 0.205, 13.19], [4.264, 2.882, 6.018], [7.805, 0.562, 6.072], [8.265, 0.832, 7.618], [0.482, 10.328, 10.785], [5.498, 3.265, 9.759], [6.886, 5.059, 9.164], [6.435, 10.212, 6.068], [4.238, 3.925, 7.276], [2.957, 7.973, 13.804], [4.31, 6.599, 7.156], [1.356, 6.661, 10.1], [3.308, 7.849, 6.866], [1.344, 6.42, 11.728], [1.15, 7.804, 8.949], [9.948, 0.736, 9.879], [7.058, 3.302, 5.756], [7.606, 8.583, 9.993], [5.574, 5.501, 11.526], [5.545, 3.432, 5.139], [0.199, 7.421, 7.652], [8.008, 2.591, 9.829], [9.898, 7.914, 18.124], [1.927, 0.676, 17.724], [4.483, 2.897, 22.278], [0.601, 2.9, 23.753], [5.98, 1.176, 19.522], [0.608, 8.066, 19.727], [5.898, 4.652, 21.795], [3.369, 4.647, 21.99], [3.043, -0.604, 23.801], [5.95, 9.673, 15.736], [7.147, 1.146, 23.379], [8.669, 6.292, 17.782], [8.62, 4.647, 21.991], [7.148, 8.145, 23.379], [10.036, 2.879, 20.126], [9.953, 1.226, 18.12], [4.283, 6.078, 16.473], [8.292, 6.395, 23.802], [5.852, 2.9, 23.75], [5.896, 1.15, 21.793], [0.843, 4.618, 19.647], [1.898, 8.144, 23.38], [4.912, 2.958, 20.165], [7.309, 4.4, 17.735], [1.898, 4.646, 23.381], [4.484, 6.397, 22.28], [7.39, 2.779, 19.864], [4.434, 3.237, 16.615], [1.897, 1.146, 23.379], [0.602, -0.6, 23.752], [1.942, 6.392, 19.836], [9.735, 2.897, 22.279], [9.734, 6.398, 22.279], [0.601, 6.401, 23.755], [0.647, 1.151, 21.795], [10.204, 1.066, 14.234], [10.009, -0.671, 20.197], [0.196, 1.218, 16.156], [3.457, 6.334, 18.522], [3.37, 8.146, 21.991], [6.987, 6.843, 16.707], [5.41, 7.771, 16.063], [8.293, -0.604, 23.801], [9.988, 6.318, 20.172], [8.788, 2.867, 18.404], [7.265, 6.544, 19.424], [3.042, 6.394, 23.803], [3.369, 1.148, 21.99], [4.472, 7.682, 14.306], [8.619, 8.147, 21.99], [6.119, 8.212, 19.729], [3.044, 2.896, 23.804], [4.801, 3.632, 13.356], [9.733, -0.602, 22.277], [4.3, 1.154, 18.242], [6.304, 4.5, 19.823], [4.706, 8.257, 17.984], [4.483, -0.602, 22.278], [5.851, -0.599, 23.751], [0.649, 4.651, 21.796], [8.62, 1.148, 21.989], [5.851, 6.4, 23.754], [0.698, 0.924, 19.673], [0.648, 8.15, 21.795], [3.367, 1.672, 13.748], [1.956, 2.632, 19.445], [7.148, 4.646, 23.38], [5.898, 8.15, 21.796], [7.014, -0.573, 19.41], [4.624, 6.676, 20.171], [8.294, 2.896, 23.803], [3.348, -0.644, 18.511], [4.06, 2.556, 12.962], [6.862, 1.762, 15.164], [0.596, 7.94, 16.385], [4.972, 4.953, 18.485], [3.458, 0.361, 12.174], [2.857, 2.616, 17.692], [6.39, 4.692, 13.023], [7.087, 1.679, 17.594], [9.824, 6.619, 16.064], [4.111, 2.097, 11.647], [1.91, 7.648, 15.04], [1.978, -0.747, 19.888], [7.35, 3.344, 12.25], [9.881, 4.616, 18.181], [8.248, 1.068, 12.318], [10.622, 9.674, 16.079], [7.941, 5.899, 12.908], [8.274, 9.745, 13.993], [2.588, 7.047, 12.521], [7.577, 1.893, 16.335], [2.032, 8.029, 17.827], [8.877, 2.378, 16.264], [4.62, -0.612, 20.12], [10.234, 9.876, 12.146], [5.604, 4.669, 16.63], [6.6, 0.102, 14.293]]}, "run_times": ["melt and quench of 2 cells with the learned potential PET-MAD, 64 runs (170 atoms): 2,229 to 7,857 s each on 4 vCPUs (AMD EPYC, Intel Xeon).", "r²SCAN relaxation, 128 runs (170 atoms): 117 to 1,176 s each on 16 vCPUs (AMD EPYC, Intel Xeon).", "HSE06 single point, 4 runs (170 atoms): 427 to 1,407 s each on 16 vCPUs (AMD EPYC, Intel Xeon)."]}